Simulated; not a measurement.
{"formula": "ZrO2", "space_group": "P2_1/c", "property": "relaxed structure and ground state", "method": {"name": "vdW-DF2", "program": "VASP 6.6.1", "in_general": "The crystal is relaxed with density functional theory in VASP, a plane-wave PAW code, using vdW-DF2, a nonlocal van der Waals functional, with spin. DFT starts from a learned potential's guess (PET-MAD or PET-OMat) where that lies near the starting structure, and from the starting structure too where the guess goes far. A few collinear magnetic orders are tried wherever a moment survives, and the relaxation keeps the starting symmetry unless such an order lowers it. All this is at 0 K, for perfectly ordered crystals, without zero-point energy, spin–orbit coupling or a Hubbard U. VASP gives the energies, forces and stresses, and our own optimiser moves the atoms and the cell, with the stress corrected for the finite cutoff."}, "structure": {"cell": {"a": 5.27, "b": 5.301, "c": 5.482, "beta": 99.23}, "sites": [["Zr", "4e", 0.2259, 0.041, 0.2896], ["O", "4e", 0.049, 0.744, 0.5277], ["O", "4e", 0.4361, 0.179, 0.6457]], "relaxed_in": "vdW-DF2", "starting_structure": "a measured one from the Crystallography Open Database", "before_relaxation": {"space_group": "P2_1/c", "cell": {"a": 5.148, "b": 5.21, "c": 5.316, "beta": 99.21}, "sites": [["Zr", "4e", 0.2247, 0.0399, 0.2909], ["O", "4e", 0.051, 0.7401, 0.522], ["O", "4e", 0.432, 0.171, 0.658]]}}, "values": {"volume_Å3_per_atom": 12.6, "density_g_per_cm3": 5.41, "formation_energy_eV_per_atom": -3.787, "band_gap_eV": 3.6, "least_direct_gap_eV": 3.64, "magnetic_order": "none"}, "measured": ["Measured at 298 K: a = 5.148 Å, b = 5.210 Å, c = 5.316 Å and β = 99.21° (Suzuki-Muresan et al., Journal of Applied Crystallography, 2010; COD 2300296). The relaxed volume is 7.4% larger. In the measured cell, the relaxed fractional coordinates put every atom within 0.09 Å of its measured place."], "notes_on_the_results": {"notes": ["Relaxed ZrO₂: space group P2_1/c, 12 atoms in the primitive cell, 12.60 Å³ per atom, 5.41 g/cm³", "Neighbours: Zr has 7 O at 2.08 to 2.34 Å. O1 has 4 Zr at 2.19 to 2.34 Å. O2 has 3 Zr (1 at 2.08, 1 at 2.11 and 1 at 2.21 Å). The shortest Zr–Zr distance is 3.42 Å.", "Formation energy: −3.787 eV per atom, from hcp Zr (space group P6_3/mmc) and O₂ molecules.", "Magnetism: no moments survive from a start with parallel spins.", "Band gap (vdW-DF2): 3.60 eV, indirect, from Γ to the zone-boundary point k = (0.5, 0, 0). The least direct gap is 3.64 eV, at a point near k = (0.44, 0, 0.11). Here k is in the reciprocal axes of the conventional cell."]}, "run_times": {"this_calculation": ["VASP, vdW-DF2 single point, 2 runs (12 atoms): 28 s (36 k-points, spin-polarised, light settings) and 92 s (126 k-points) on 16 vCPUs.", "The learned potential PET-OMat, finite-difference Hessian to precondition DFT's relaxation (12 atoms): 12 s on 4 vCPUs (AMD EPYC).", "VASP, vdW-DF2 relaxation (12 atoms, 36 k-points, 6 steps): 3.0 min on 16 vCPUs (Intel Xeon).", "VASP, vdW-DF2 single point with band energies (12 atoms, 72 k-points, bands at 187 k-points): 2.7 min on 16 vCPUs (Intel Xeon).", "Together these used 2.1 vCPU-hours."]}}